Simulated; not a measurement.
{"formula": "NiO2", "space_group": "P-3m1", "property": "point defect", "of": {"defect": "interstitial Cu"}, "method": {"name": "r²SCAN+rVV10 supercell at one k-point, searched from several starting structures in PBEsol, corrected for its size, and set against HSE06's band edges", "program": "VASP 6.6.1, with our DFT code for the band edges and the permittivity, and pydefect 0.10.1 for the correction", "known_error": "This sort of defect wasn't checked systematically, but donors' levels deeper than 0.1 eV were 0.4 eV from measured ones on average, and anion vacancies' 0.6 eV; formation energies were 0.5 eV off for Schottky and Frenkel pairs, nearly all in halides, and a like calculation of neutral oxygen vacancies was 0.8 eV off."}, "notes": ["Charges from +3 to −1 were calculated, in a supercell of 72 atoms whose images lie 9.6 Å apart. There, at one mean-value k-point, away from Γ, VASP relaxed 14 defect structures with PBEsol, and then, with r²SCAN+rVV10, the best at each charge that the defect held. A relaxation stops, often at its first step in the second functional, once it is predicted to gain under 4 meV more in the first or 8 meV in the second, and that gain is counted. One that runs out of steps may have up to 50 meV left. The size correction (after Kumagai and Oba) uses a static permittivity of 4.5 to 17.9 by axis.", "By these energies the crystal can't form from O₂ at 1000 K and 1 bar (−1.10 eV for O), so, of the growths that its competing phases allow, the one that needs the least of that gas is taken, whether or not it is the best. These energies put the crystal 8 meV per atom above its competing phases of other formulas, which is within the functional's error, so it is taken as level with them, which narrows the chemical potentials' range or fixes them. From its element at 0 K, whatever else that would form, it costs 1.74 eV less.", "Where Cu has a partly filled d or f shell, its levels are less sure, since r²SCAN misplaces such a shell.", "The remaining notes are on the crystal's structure and ground state.", "The gap in r²SCAN+rVV10 is typically 20 to 30% too narrow, by our tests."], "caution": "Some of these results are doubtful; see the notes after them.", "values": {"host_band_gap_eV": 2.48, "stable_charges": [2, 1, 0], "further_charges_may_be_stable": true, "transition_levels": [{"charges": "+2/+1", "above_valence_band_eV": 1.3, "below_conduction_band_eV": 1.18}, {"charges": "+1/0", "above_valence_band_eV": null, "below_conduction_band_eV": null}], "formation_energy_with_fermi_level_at_valence_band_top_eV": {"+2": -2.28, "+1": -0.97, "0": null}, "formation_energy_with_fermi_level_in_mid_gap_eV": 0.2, "growth_for_these_energies": {"chemical_potentials_from_elements_at_0_K_eV": {"Cu": -1.74}, "in_equilibrium_with": ["the phases into which the crystal would decompose, in its place", "solid Ni₂O₃ (structure by analogy)", "solid CuNi₂O₄ from the Materials Project"]}, "unpaired_electrons": {"+2": 1, "+1": 0, "0": 1}, "capture_of_a_carrier": {"charge_before": 1, "captures": "hole", "zero_phonon_line_eV": 1.3, "relaxation_energy_eV": 0.16, "mean_phonon_energy_meV": null, "huang_rhys_factor": null, "classical_barrier_to_nonradiative_capture_eV": null, "emission_peak_if_radiative_eV": 1.14, "emission_width_at_300_K_eV": 0.21}}, "structure": {"cell": {"a": 2.772, "c": 4.335}, "sites": [["Ni", "1a", 0, 0, 0], ["O", "2d", "1/3", "2/3", 0.2168]], "relaxed_in": "r²SCAN+rVV10", "starting_structure": "a calculated one from the Materials Project"}, "ground_state": {"method": "r²SCAN+rVV10", "program": "our DFT code", "energy_above_hull_meV_per_atom": 19, "magnetic_order": "none"}, "notes_on_the_results": {"notes": ["Aligned by the mean electrostatic potential, HSE06's valence-band top lies 0.80 eV below r²SCAN+rVV10's, and its conduction-band bottom 0.49 eV above r²SCAN+rVV10's, whose gap is 1.19 eV with the supercell's settings. Unless it is said below, a deep level stays put while those edges move, so its depth changes by that edge's shift.", "It isn't known whether the defect can turn negative.", "At a charge of +1, it has 6 O at 2.03 Å and 2 Ni at 2.44 Å. At a charge of +2, with one unpaired electron and 51% of the atoms' spin on one Cu, it has 6 O at 2.00 to 2.05 Å. At a charge of 0 the defect has the localised electron. 43% of its orbital is on one Ni, with 33% in all on four O nearby. The Ni's 6 bonds to O, of 1.85 to 1.88 Å, change by between −0.02 and +0.12 Å.", "At a charge of +1 the defect can capture a hole from the valence-band top, which frees 1.30 eV. The atoms then move, by 0.6 amu^½ Å in mass-weighted distance, and give 0.16 eV to phonons, so the emission peaks at 1.14 eV. Of that relaxation, 0.09 eV is the correction for the cell's size, mostly for the ions' polarisation beyond it. The motion and its forces are only those within the cell. They relax too little within the cell for the phonons' energy to be told from noise, but by a classical estimate the band is 0.21 eV wide at half its height at 300 K. As it came, that energy is 50 meV, for a Huang–Rhys factor of 3.2, which is only for information. The two states' parabolas cross 2.1 eV up, which is the classical barrier to capture without light. Any error in HSE06's gap passes into these energies. With so little relaxation the barrier can't be told from noise either. In our tests in GaN, this method's emission peaks were 0.15 to 0.9 eV too low.", "At a charge of 0 the electron is loosely trapped. In our tests such ones came out up to 1.1 eV deeper than in HSE06, so that charge's energy and levels aren't settled.", "These numbers aren't settled, and are only for information. With the Fermi level at the valence-band top, the formation energy came out at 1.39 eV at a charge of 0. A localised carrier's energy is from an orbital of the distorted cell without it, and moves with its band edge from r²SCAN to HSE06. Counted from the valence-band top, the runs put the level (+1/0) at 2.37 eV.", "With the Fermi level less than 1.14 eV above the valence-band top its energy is below zero, so it would form until it had pushed the Fermi level back.", "Each charge's spin was chosen in PBEsol, at a k-point that splits degenerate levels, so a higher one may be the true one. Only the nearest neighbours are listed, so longer bonds may be left out. The host's Ni may turn high-spin beside a defect, which wasn't sought, so lower states may have been missed. In such a compound of Ni, HSE06's gap may be too wide as well as too narrow, and the levels' depths err with it. The edges' error also passes into the formation energies of charged states, and of those with a shallow or localised carrier."]}, "run_times": {"this_property": ["Our DFT code, r²SCAN single point, 2 runs (3 atoms): 4 s (384 k-points) and 4 s (1,521 k-points) on 4 vCPUs (AMD EPYC).", "Our DFT code, r²SCAN single point with band energies, 3 runs (3 atoms): from 4 s (384 k-points, bands at 256 k-points) to 4 s (756 k-points, bands at 4 k-points) on 4 vCPUs (AMD EPYC), summing to 12 s.", "Our DFT code, HSE06 single point with band energies (3 atoms, 600 k-points, bands at 5 k-points): 29 s on 16 vCPUs (AMD EPYC).", "Our DFT code, r²SCAN DFPT Γ-point phonons, permittivity and Born charges with their ground state (3 atoms, 847 k-points, further k-points of its own for the field's response): 17 s on 4 vCPUs (AMD EPYC).", "pydefect, finite-size charge corrections, 20 runs: 2 to 4 s each on 4 vCPUs, summing to 45 s.", "Its runs, timed or not, include those on the perfect crystal, and any on an element, but not those behind its hull of competing phases."]}}